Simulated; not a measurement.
{"reaction": "ZnCl(NCO) → ZnCl + NCO", "what": "Loss of NCO from chloro(isocyanato)zinc as a radical, in the gas", "ligands": {"NCO": "isocyanato"}, "about": "Each species is calculated as one uncharged molecule in vacuum, in its lowest form found, whatever its form in a real solid, liquid or vapour. Molecules are chosen to fill series, and some have never been made.", "series": ["Loss of NCO from MCl(NCO) as a radical, in the gas", "Loss of X from ZnClX as a radical, in the gas", "Loss of NCO from Zn(NCO)Z as a radical, in the gas"], "method": {"program": "The DFT code, in Gaussian basis sets, with all electrons and scalar relativity (X2C).", "structures": "Shapes, conformers and spins were searched with the learned potential OrbMol-v2. The lowest few of each spin were then relaxed in PBE0-D3(BJ), which also gave the harmonic vibrations. That used x2c-TZVPPall on C and H, and the energies' basis on other atoms.", "energies": "Single points on those structures, each with a search for lower electronic states, in x2c-TZVPPall (quadruple zeta from K on) with added diffuse functions, and with no counterpoise correction. Open shells are unrestricted, and so is a singlet where that lowers it. Each species has the spin that is lowest in ωB97M-V, which is the main method. ωB97M(2) is a double hybrid.", "CCSD(T)": "On restricted Hartree–Fock orbitals, in x2c-TZVPPall, plus MP2's change on going to x2c-QZVPPall with added diffuse functions. Hf to Hg instead have cc-pwCVTZ-PP and cc-pwCVQZ-PP, with core potentials. The valence is correlated, with any shells just under it, and the rest is frozen. It isn't extrapolated to a complete basis.", "thermal_terms": "An ideal gas at 1 bar, of rigid rotors with PBE0-D3(BJ)'s unscaled harmonic vibrations. The entropy of modes under about 100 cm⁻¹ is damped by Grimme's formula. Only one conformer counts, so entropies and free energies of floppy molecules are rough. All the methods share these terms, and the spin–orbit shift.", "charges_and_bond_orders": "Intrinsic charges and spin populations come from the DFT code's own form of intrinsic atomic orbitals, and bond orders are Wiberg–Mayer indices in similar orbitals.", "spin_orbit_coupling": "Only degenerate radicals' first-order lowering is counted, from their PBE0 orbitals, or for a free atom from the DFT code's built-in PBE atom."}, "check_against_measurements": "This reaction counts as unchecked, as the check had too few cases like it. On 36 measured main-group bond enthalpies (nearly all to H, halogens or alkyls, and none of them to Ga or In), ωB97M-V is off by a mean of 10 kJ/mol (3.1%), and passes the marks that were set beforehand.", "check_of_the_search": "Of 139 random reactions that were searched again, with 2.5 times the effort and other random starts, 0 of 263 species and 2 of 32 saddles came out over 4 kJ/mol lower. The largest fall in a barrier was 41 kJ/mol (13%). The reaction enthalpies moved by a mean of 0.1 kJ/mol (0.04%). That leaves out 1 whose repeat hadn't ended.", "products_less_reactants": {"enthalpy_at_298_K_kJ_per_mol": {"ωB97M-V": 416.0, "PBE0-D3(BJ)": 408.7, "r²SCAN-D4": 403.6, "ωB97M(2)": 423.4, "CCSD(T)": 431.5}, "agreement": "The 5 values agree on its sign. They span 28 kJ/mol, or 7% of ωB97M-V's.", "its_parts_kJ_per_mol": {"ωB97M-V electronic energy": 423.9, "spin–orbit shift": -0.5, "PBE0-D3(BJ) zero-point energy": -9.2, "heating to 298 K": 1.9}, "PBE0-D3(BJ)_entropy_at_298_K_J_per_mol_K": 149, "ωB97M-V_Gibbs_energy_at_1_bar_kJ_per_mol": {"298 K": 372, "500 K": 340, "700 K": 309}, "D3(BJ)_dispersion's_part_of_PBE0's_value_kJ_per_mol": 4.0}, "the_broken_bond_in_PBE0-D3(BJ)": {"ligand": "NCO", "distances_Å": {"Zn–N": 1.777}, "bond_order": 0.41, "relaxed_force_constant_N_per_m": 325, "ligand's_intrinsic_charge_e": -0.74, "ligand's_Bader_charge_e": -0.64, "electronic_energy_to_part_the_unrelaxed_fragments_kJ_per_mol": 423, "their_relaxation_afterwards_kJ_per_mol": {"the rest": -5, "the ligand": -3}}, "ceilings_on_the_rate": {"method": "A rough ceiling, as no path was searched: the equilibrium constant, times the rate at which the two products would rejoin if every collision of hard spheres 5 Å across did so, and at most kT/h. A barrier to rejoining, a change of spin or the need to line up makes the real rate lower, perhaps by powers of ten. It's the forward rate alone, in the high-pressure limit, so a small molecule at a reactor's pressure can be far slower, and a surface far faster. The rates aren't checked against measurements, and an error of 10 kJ/mol changes one 8-fold at 300 °C. The methods share their entropies, whose error can be tenfold too, and isn't in the spread.", "200 °C": {"log10_of_the_rate_per_s": {"ωB97M-V": -28.2, "PBE0-D3(BJ)": -27.4, "r²SCAN-D4": -26.8, "ωB97M(2)": -29.0, "CCSD(T)": -29.9}, "spread_across_methods_in_powers_of_ten": 3.1, "in_ωB97M-V": {"set_by": "the products' parting", "ΔH_kJ_per_mol": 415, "log10_of_the_prefactor_of_exp(−ΔH/RT)_per_s": 17.7}}, "300 °C": {"log10_of_the_rate_per_s": {"ωB97M-V": -20.2, "PBE0-D3(BJ)": -19.5, "r²SCAN-D4": -19.0, "ωB97M(2)": -20.8, "CCSD(T)": -21.6}, "spread_across_methods_in_powers_of_ten": 2.5, "in_ωB97M-V": {"set_by": "the products' parting", "ΔH_kJ_per_mol": 415, "log10_of_the_prefactor_of_exp(−ΔH/RT)_per_s": 17.6}}, "400 °C": {"log10_of_the_rate_per_s": {"ωB97M-V": -14.5, "PBE0-D3(BJ)": -14.0, "r²SCAN-D4": -13.6, "ωB97M(2)": -15.1, "CCSD(T)": -15.7}, "spread_across_methods_in_powers_of_ten": 2.2, "in_ωB97M-V": {"set_by": "the products' parting", "ΔH_kJ_per_mol": 414, "log10_of_the_prefactor_of_exp(−ΔH/RT)_per_s": 17.6}}}, "species": [{"species": "ZnCl(NCO)", "name": "chloro(isocyanato)zinc", "formula": "CClNOZn", "spin": "singlet", "starts_relaxed": {"by the learned potential": 24, "by DFT, until clearly higher": 3}, "in_PBE0-D3(BJ)": {"bonds_to_the_centre": [{"ligand": "Cl", "count": 1, "distances_Å": {"Zn–Cl": 2.057}, "bond_order": 0.54, "relaxed_force_constant_N_per_m": 282, "ligand's_intrinsic_charge_e": -0.66}, {"ligand": "NCO", "count": 1, "distances_Å": {"Zn–N": 1.777}, "bond_order": 0.41, "relaxed_force_constant_N_per_m": 325, "ligand's_intrinsic_charge_e": -0.74}], "angles_degrees": {"Cl–Zn–N": [178]}, "centre's_charge_e": {"intrinsic": 1.4, "Bader": 1.18}, "dipole_moment_D": 1.32, "highest_filled_level_eV": -8.64, "orbital_gap_eV": 7.11, "zero_point_energy_kJ_per_mol": 38.2, "entropy_at_298_K_J_per_mol_K": 327, "strongest_harmonic_infrared_bands_[cm⁻¹,km/mol]": [[139, 19], [552, 80], [636, 18], [660, 29], [2372, 1556]], "atoms_Å": "Zn 0.000 0.000 0.000; Cl 0.094 -0.533 -1.985; O -0.977 0.493 3.866; C -0.527 0.478 2.789; N -0.019 0.500 1.705"}}, {"species": "ZnCl", "name": "zinc monochloride", "formula": "ClZn", "spin": "doublet", "⟨S²⟩_in_ωB97M-V": 0.753, "starts_relaxed": {"by the learned potential": 8, "by DFT, until clearly higher": 1}, "in_PBE0-D3(BJ)": {"bonds_to_the_centre": [{"ligand": "Cl", "count": 1, "distances_Å": {"Zn–Cl": 2.141}, "bond_order": 0.5, "relaxed_force_constant_N_per_m": 191, "ligand's_intrinsic_charge_e": -0.76}], "centre's_charge_e": {"intrinsic": 0.76, "Bader": 0.58}, "centre's_intrinsic_spin_population": 0.76, "dipole_moment_D": 2.68, "highest_filled_level_eV": -6.67, "orbital_gap_eV": 3.07, "zero_point_energy_kJ_per_mol": 2.2, "entropy_at_298_K_J_per_mol_K": 244, "strongest_harmonic_infrared_bands_[cm⁻¹,km/mol]": [[376, 42]], "atoms_Å": "Zn 0.000 0.000 0.000; Cl 0.016 0.738 2.009"}}, {"species": "NCO", "name": "the neutral radical of the isocyanato ligand", "formula": "CNO", "smiles": "[N]=C=O", "spin": "doublet", "⟨S²⟩_in_ωB97M-V": 0.764}], "run_times": ["search over shapes, conformers and spins, with the learned potential OrbMol-v2, 3 runs (2 to 5 atoms): 10 to 27 s each on 4 vCPUs (AMD EPYC).", "PBE0-D3(BJ) relaxations and vibrations, in the DFT code, 3 runs (2 to 5 atoms): 14 to 219 s each on 4 vCPUs (AMD EPYC, Intel Xeon).", "single points in four functionals, with PBE0's charges and bond orders, in the DFT code, 3 runs (2 to 5 atoms): 10 to 61 s each on 4 vCPUs (AMD EPYC).", "CCSD(T) in a triple-zeta basis, and MP2 in a quadruple-zeta one, in the DFT code (5 atoms): 38 s on 8 vCPUs (AMD EPYC).", "CCSD(T) in a triple-zeta basis, and MP2 in a quadruple-zeta one, in the DFT code, 2 runs (2 to 3 atoms): 9 to 20 s each on 4 vCPUs (AMD EPYC).", "PBE0-D3(BJ) single points of the two unrelaxed fragments, in the DFT code (2 atoms): 7 s on 4 vCPUs (AMD EPYC)."]}